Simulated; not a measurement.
{"what": "The least recoil energy that knocks N off a surface, as in sputtering and in the ion step of plasma atomic layer etching", "surface": "bare Cu(110), then modified (added N: 4 in the cell, or 5.6 per nm²)", "kick": "It's given to the N atom, along the outward normal.", "series": "Other records change the material, its ending, the modifier, its coverage, the kicked atoms or the angle.", "method": "Born–Oppenheimer molecular dynamics in plane-wave PAW DFT, with r²SCAN in VASP, a cutoff of 400 eV and no dipole correction. It has a shifted 2×2 mesh, Gaussian smearing of 0.2 eV, whose free energy it follows, and the PAW files Cu and N.", "search": "The kicked atoms are given one common velocity, and the rest start still, at 0 K. Velocity Verlet moves them on VASP's forces, with no thermostat and a time step that keeps each move under about 0.1 Å. As bonds stretch, the electrons are solved again from spin-polarised starts, and a lower state is taken. A trial near the threshold then goes back to about where that state became the lower. The energy that it still gains is added to the outward motion of the kicked atoms and their ligands. A trial ends once the leading atom has turned back, or has come clear, with whatever it carries, by 2.5 Å more than the covalent radii's sum and at least 4 Å, or by 0.8 Å less once it's over the whole slab and pulled by under 0.2 eV/Å. One that does neither in 1.6 ps or 700 steps, or that nears the slab's next image, counts as not leaving. One that is clear counts as leaving if it has energy to spare. That is its kinetic energy along the normal, less the binding that remains and the numerical drift of the total energy, of which a hot molecule, or one with atoms that weren't kicked, is charged only its rise's share. The binding comes from the slab and the fragment calculated apart, each neutral and as it stands. Kicks are tried until one that takes it off and one that doesn't lie within 6%. That assumes that a stronger kick never does less, which can fail where the atom runs into others or can take them with it. Where that seemed likely, a weaker kick was tried too.", "limits": "This is one site and one direction, and counts only the first flight. What leaves is taken to be neutral, and the electrons stay in their lowest state that was found. Their total spin is free to change, which a real flight may be too quick for, and would then cost more. There are no vibrations, which would spread the threshold, and no spin–orbit coupling, which would lower it for a heavy open-shell atom. It isn't the ion energy at which sputtering begins, since an ion passes on only part of its energy, and that has to be turned outwards.", "check_against_measurements": "Three thresholds in r²SCAN were checked against electron-beam damage. A threshold's largest part is the energy to free an atom, which was checked by 24 elements' cohesive energies, without zero-point or spin–orbit terms. In r²SCAN those are a mean of 0.36 eV (6%) off, and the differences between elements 0.51 eV (25%), of which 94% have the right sign. The three thresholds meet the marks that were set beforehand, but those differences miss theirs, of 20%, so a comparison between elemental solids is rough. Its bonds to other elements weren't checked.", "slab": "Cu₆₄N₄, over 72 Å². The slab was cut from the bulk crystal, with 8 atomic layers. The lowest 3 are held at the bulk's places. The modified layer is the lowest, in r²SCAN+rVV10 in our DFT code, of those that learned potentials proposed after 5,480 trial structures. A plasma leaves a layer that is less ordered, and often thicker. Its lattice is r²SCAN+rVV10's, from our DFT code. Its free atoms were relaxed in r²SCAN in VASP, to a largest force of 0.03 eV/Å.", "threshold_in_r²SCAN": {"eV": 5.6, "between_eV": [5.447, 5.747], "found": "as the middle of those two kicks, to within 2.7%", "the_N_leaves_just_above_it_as": "N", "ratio_to_the_frozen_removal_energy": 1.07}, "the_kicked_atoms": {"about": "In r²SCAN, before the kick. Bonds are judged by distance, up to 1.25 times the covalent radii's sum, but none is counted between a compound's cations, and only one for an H on a non-metal. Bader's charges scatter by about 0.1 e between like atoms.", "kicked_mass_Da": 14.0, "depth_of_the_N_under_the_highest_atom_Å": 0.0, "bonds_to_the_rest_Å": {"N–Cu": [1.78, 1.78, 1.9, 1.91]}, "Bader_charges_e": {"the_kicked_N": -1.08, "mean_of_the_atoms_that_hold_it": {"Cu": 0.42}}}, "frozen_removal_energy": {"about": "The energy to take the kicked atoms far away with every atom frozen, theirs and the slab's, as single points on the r²SCAN structure. The slab and the free atoms are each neutral, and each the lowest that a few starting spins led to. The other methods start from r²SCAN's electronic states, and only rVV10 has long-range dispersion. Nothing relaxes, so it's more than a desorption energy.", "eV": {"r²SCAN": 5.21, "r²SCAN+rVV10": 5.32, "PBEsol": 6.03, "RPBE": 4.73}, "the_methods": "agree that it costs energy", "spread_eV": 1.3, "spread_%_of_r²SCAN's": 25.0, "moments_in_r²SCAN_μB": {"free N": 3, "the slab that is left": 0.0}}, "trials_in_r²SCAN": [{"kick_eV": 5.447, "outcome": "the N turned back", "after_fs": 113, "steps_calculated": 52, "highest_rise_Å": 2.69, "gained_by_changes_of_spin_state_eV": 0.02, "drift_of_the_total_energy_%_of_the_kick": 1.4}, {"kick_eV": 5.747, "outcome": "N leaves", "after_fs": 110, "steps_calculated": 52, "highest_rise_Å": 3.61, "kinetic_energy_along_the_normal_eV": 0.17, "binding_that_remains_eV": 0.06, "spare_eV": 0.03, "gained_by_changes_of_spin_state_eV": 0.02, "drift_of_the_total_energy_%_of_the_kick": 1.3}, {"kick_eV": 7.591, "outcome": "N leaves", "after_fs": 50, "steps_calculated": 41, "highest_rise_Å": 3.48, "kinetic_energy_along_the_normal_eV": 2.26, "binding_that_remains_eV": 0.05, "spare_eV": 2.15, "gained_by_changes_of_spin_state_eV": 0.02, "drift_of_the_total_energy_%_of_the_kick": 0.7}], "the_slowest_flight_that_left": {"about": "In r²SCAN, after the kick of 5.747 eV. The rise, the kinetic energy and the pull are along the normal, for the centre of mass of the kicked atoms with any ligands that hung on them, less any that have broken away. Their moment is that within the PAW spheres, which hold only part of it.", "columns": ["fs", "rise_Å", "kinetic_energy_eV", "the_cell's_potential_energy_eV", "pull_back_eV_per_Å", "moment_μB"], "rows": [[6.21, 0.54, 4.83, 0.91, 2.99, 0.0], [13.36, 1.07, 3.17, 2.49, 3.54, 0.72], [21.0, 1.5, 1.72, 3.77, 2.82, 1.15], [34.05, 2.03, 0.84, 4.5, 1.05, 1.64], [50.71, 2.51, 0.46, 4.95, 0.58, 1.78], [73.17, 3.0, 0.27, 5.39, 0.24, 1.86], [104.04, 3.53, 0.17, 5.42, 0.12, 1.9]], "hardest_pull_eV_per_Å": 3.54, "at_a_rise_of_Å": 1.07, "as_N_comes_clear": {"angle_from_the_normal_deg": 5, "kinetic_energy_of_its_sideways_motion_eV": 0.0, "kinetic_energy_of_the_slab_eV": 0.28, "largest_move_of_an_atom_of_the_slab_Å": 0.35}}, "least_energy_of_a_particle_that_could_give_the_kick": {"about": "By the kinematics of one elastic head-on collision, from the r²SCAN threshold. They hold only for one direct hit from behind the atom, as by an electron that has crossed a thin foil, and aren't thresholds for a plasma's ions.", "an_ion_eV": {"He": 8.09, "Ne": 5.79, "Ar": 7.28, "Kr": 11.4, "Xe": 16.1}, "an_electron_keV": 34.6}, "tests_of_the_method": {"The frozen removal energy in r²SCAN on a Γ-centred 3×5 mesh": {"eV": 5.27, "difference_eV": 0.06, "difference_%": 1.1}}, "structure": {"about": "In Å, with atoms counted from 0.", "cell": [[10.07, 0.0, 0.0], [0.0, 7.121, 0.0], [0.0, 0.0, 24.1]], "symbols": ["Cu", "Cu", "Cu", "Cu", "Cu", "Cu", "Cu", "Cu", "Cu", "Cu", "Cu", "Cu", "Cu", "Cu", "Cu", "Cu", "Cu", "Cu", "Cu", "Cu", "Cu", "Cu", "Cu", "Cu", "Cu", "Cu", "Cu", "Cu", "Cu", "Cu", "Cu", "Cu", "Cu", "Cu", "Cu", "Cu", "Cu", "Cu", "Cu", "Cu", "Cu", "Cu", "Cu", "Cu", "N", "Cu", "Cu", "Cu", "Cu", "Cu", "Cu", "Cu", "Cu", "Cu", "Cu", "Cu", "Cu", "Cu", "Cu", "Cu", "Cu", "Cu", "Cu", "Cu", "Cu", "N", "N", "N"], "positions": [[1.259, 1.78, 2.0], [1.259, 5.34, 2.0], [3.776, 1.78, 2.0], [3.776, 5.34, 2.0], [6.294, 1.78, 2.0], [6.294, 5.34, 2.0], [8.811, 1.78, 2.0], [8.811, 5.34, 2.0], [2.518, 3.56, 3.259], [2.518, 0.0, 3.259], [5.035, 3.56, 3.259], [5.035, 0.0, 3.259], [7.552, 3.56, 3.259], [7.552, 0.0, 3.259], [0.0, 3.56, 3.259], [0.0, 0.0, 3.259], [3.776, 5.34, 4.518], [3.776, 1.78, 4.518], [6.294, 5.34, 4.518], [6.294, 1.78, 4.518], [8.811, 5.34, 4.518], [8.811, 1.78, 4.518], [1.259, 5.34, 4.518], [1.259, 1.78, 4.518], [5.038, 0.0, 5.8], [7.562, 0.0, 5.821], [-0.005, 0.0, 5.814], [2.511, 0.0, 5.799], [6.289, 1.78, 7.098], [8.824, 1.78, 7.127], [1.248, 1.78, 7.086], [3.777, 1.78, 7.047], [7.552, 3.56, 8.368], [0.012, 3.56, 8.396], [2.527, 3.56, 8.323], [5.013, 3.56, 8.345], [8.862, 5.34, 9.733], [0.052, 7.121, 11.007], [1.296, 5.34, 9.638], [3.799, 5.34, 9.531], [-2.49, -3.56, 11.062], [1.548, 1.78, 12.235], [2.717, 0.0, 10.804], [6.215, -5.34, 9.64], [-2.625, -5.341, 11.063], [5.038, 3.56, 5.8], [7.561, 3.56, 5.821], [-0.005, 3.56, 5.814], [2.511, 3.56, 5.799], [6.289, 5.34, 7.098], [8.824, 5.34, 7.127], [1.249, 5.34, 7.086], [3.777, 5.34, 7.047], [7.552, 7.121, 8.368], [0.012, 7.121, 8.396], [2.527, 7.121, 8.323], [5.013, 7.121, 8.345], [8.862, 8.901, 9.733], [0.052, 10.681, 11.007], [1.296, 8.901, 9.637], [3.799, 8.901, 9.531], [-2.49, 0.0, 11.062], [1.548, 5.34, 12.235], [2.717, 3.56, 10.804], [6.214, -1.78, 9.64], [-2.625, -1.78, 11.063], [1.491, 3.56, 12.26], [1.491, 7.12, 12.26]], "held_atoms": [0, 1, 2, 3, 4, 5, 6, 7, 8, 9, 10, 11, 12, 13, 14, 15, 16, 17, 18, 19, 20, 21, 22, 23], "kicked_atoms": [66], "direction_of_the_kick": [0, 0, 1], "moves_of_over_0.2_Å_by_the_end_of_the_trial_at_5.747_eV": {"Cu 41": [-0.09, 0.25, 0.24], "Cu 62": [-0.09, -0.25, 0.24], "N 66": [0.12, 0.0, 3.61]}}, "run_times": ["r²SCAN relaxation in VASP (68 atoms): 1,668 s on 32 vCPUs (Intel Xeon).", "single point in VASP (r²SCAN), 6 runs (67 to 68 atoms): 442 to 1,399 s each on 32 vCPUs (AMD EPYC, Intel Xeon).", "single points of a free atom or molecule in VASP, in several spin states (r²SCAN) (1 atoms): 18 s on 16 vCPUs (AMD EPYC).", "a leg of a r²SCAN trajectory in VASP, 7 runs (68 atoms): 1,626 to 5,130 s each on 32 vCPUs (AMD EPYC, Intel Xeon).", "single points in VASP (r²SCAN, r²SCAN+rVV10, PBEsol, RPBE), 2 runs (67 to 68 atoms): 367 to 852 s each on 32 vCPUs (AMD EPYC).", "single points of a free atom or molecule in VASP, in several spin states (r²SCAN, r²SCAN+rVV10, PBEsol, RPBE) (1 atoms): 28 s on 16 vCPUs (AMD EPYC).", "r²SCAN single point in VASP, with Bader's charges by critic2 (68 atoms): 419 s on 32 vCPUs (AMD EPYC)."]}